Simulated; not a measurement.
{"property": "binding energies and charge levels of a defect pair", "host": "zinc-blende GaAs", "formula": "GaAs", "space_group": "F-43m", "defect": "Si on a site of Ga next to an interstitial H", "symbol": "Si_Ga–H_i", "method": "The defects' values and the gaps are calculated by DFT, and not measured. The main ones are the hybrid HSE06's, with r²SCAN's beside them where those were obtained. The program is the DFT code, a plane-wave PAW code, at 420 eV, with one mean-value k-point in each supercell. In every functional the cell is held at r²SCAN's lattice, and the host's sites and the distances between them are r²SCAN's. At each charge r²SCAN relaxed many starts in the small cell (sites, bonds made or broken, spins and random moves), and the best of those in the main cell. HSE06 then relaxed the best few at the charges that might be stable, with further starts where a carrier might settle on one atom. In the main cell the lowest states' energies add r²SCAN's change from that k-point to a 2×2×2 mesh. Charged cells have Kumagai and Oba's correction (Phys. Rev. B 89, 195205), by our own code, with the static permittivity. Band edges are the perfect crystal's in the same functional, a hybrid's from a coarse mesh plus r²SCAN's change to a fine one, and they aren't shifted to the measured gap. As a check of the size, r²SCAN's lowest structures were relaxed again in the large cell. There is no spin–orbit coupling, dispersion term or vibrational energy. Each run's spin is collinear and fixed. Open shells with no net spin were tried only on dangling bonds in a covalent crystal, or where some moments had turned over by themselves. Holes on separate anions were mostly tried only with parallel spins, so their net spin is undecided.", "known_error": "Against 60 measured levels of pairs, most of them in Si and none a deep one in an oxide, this method's HSE06 missed by 0.09 eV on average and by at most 0.42, so close levels or spins may be in the wrong order, and 14 of the 60 came out metastable or at or beyond a band's edge. Against 18 measured binding energies HSE06 missed by 0.21 eV on average and by at most 0.74, nearly always binding too strongly. Other functionals' values weren't checked against measurements. Levels in wide-gap oxides and nitrides are probably less sure, since they move with the share of exact exchange. The large cell moved about 95% of r²SCAN's levels and bindings by 0.09 eV or less, though it tends to move a layered host's further. Searching 61 defects again, with three times the random moves, found a lower state in HSE06 for 5 of them, by 0.2 to 0.5 eV, and at 7 of 183 stable charges.", "definitions": "The two parts are nearest neighbours of their kinds of site, and an interstitial lies beside its partner or on an atom beside it. A binding energy is the separate parts' energy less the pair's, so it's positive where they attract. At a fixed charge the parts share it in the cheapest way that their counted states allow, which may leave a hole (h⁺) or an electron (e⁻) to the crystal. At a given Fermi level each has its own stable charge, and electrons come and go at that level. A neutral defect is the lowest of its neutral state and its charged ones with their carriers given to the crystal, at the band's edge or self-trapped. Each charge has the lowest sites, shape and spin that were found for it, so a level may join states on unlike sites. Levels are thermodynamic. Stable charges, structures and unlabelled values are HSE06's. A level at or just beyond an edge is of a localised state, and may lie inside the real gap, above all where HSE06's is too narrow. Another functional's values are for the same charges, from its own valence band, and may lie outside its own gap. They're left out where no such state was obtained in it, or its lowest isn't counted. A state isn't counted if a carrier has over 30% of its weight spread on the far half of the atoms, so shallow, hydrogen-like levels are missing, and such a donor or acceptor shows as charged across the gap. Nor is one in which the host breaks down at an extreme charge, by joining its anions with more holes than the parts bring or by further atoms leaving their sites, though most that have a milder charge's shape do count, as do most pairs with v_O at +2. Such states weren't searched in full. A state's energy is its cell's less the perfect cell's, with its electrons exchanged at the valence band's top and no reservoir for its atoms. Its nearest atoms are in Å from its middle. An atom's moment is the spin in its share of the cell, which can be a neighbour's dangling bond's. A small v is a vacancy.", "notes_with_values_in_HSE06_unless_they_name_another_method": [], "band_gap_eV": {"HSE06": 1.35, "r2SCAN": 0.96}, "binding_energies": {"at_fixed_charge": [{"reaction": "Si_Ga(+1) + H_i(+1) → Si_Ga–H_i(+2)", "binding_eV": {"HSE06": -0.28, "r2SCAN": -0.28, "r2SCAN_in_the_large_cell": -0.28}}, {"reaction": "Si_Ga(+1) + H_i(-1) → Si_Ga–H_i(0)", "binding_eV": {"HSE06": 1.05, "r2SCAN": 1.06, "r2SCAN_in_the_large_cell": 1.05}}], "by_fermi_level_in_HSE06": [{"fermi_level": "the valence band's top", "reaction": "Si_Ga(+1) + H_i(+1) → Si_Ga–H_i(+2)", "binding_eV": {"HSE06": -0.28}}, {"fermi_level": "mid-gap", "reaction": "Si_Ga(+1) + H_i(+1) + 2 e⁻ → Si_Ga–H_i(0)", "binding_eV": {"HSE06": 0.59}}, {"fermi_level": "the conduction band's bottom", "reaction": "Si_Ga(+1) + H_i(-1) → Si_Ga–H_i(0)", "binding_eV": {"HSE06": 1.05}}], "between_neutral_defects_in_HSE06": {"binding_eV": {"HSE06": 1.93}, "with_their_carriers_in_the_crystal": ["Si_Ga(+1)", "H_i(+1)"]}}, "stable_charges_in_HSE06": [2, 0], "charge_transition_levels": [{"transition": "(+2/0)", "above_valence_band_eV": {"HSE06": 0.24, "r2SCAN": 0.03, "r2SCAN_in_the_large_cell": 0.04}, "below_conduction_band_in_HSE06_eV": 1.11}], "levels_of_metastable_charges_between": [{"transition": "(+2/+1)", "above_valence_band_eV": {"HSE06": 0.67, "r2SCAN": 0.41}, "below_conduction_band_in_HSE06_eV": 0.67}], "parts_alone": {"Si_Ga": {"stable_charges_in_HSE06": [1], "charge_transition_levels": []}, "H_i": {"stable_charges_in_HSE06": [1, -1], "charge_transition_levels": [{"transition": "(+1/-1)", "above_valence_band_eV": {"HSE06": 0.91, "r2SCAN": 0.7, "r2SCAN_in_the_large_cell": 0.7}, "below_conduction_band_in_HSE06_eV": 0.44}], "levels_of_metastable_charges_between": [{"transition": "(0/-1)", "above_valence_band_eV": {"HSE06": 0.43, "r2SCAN": 0.3, "r2SCAN_in_the_large_cell": 0.31}, "below_conduction_band_in_HSE06_eV": 0.92}]}}, "states": [{"method": "HSE06, with r²SCAN's change to the finer mesh in its energy", "charge": 2, "stable_for_fermi_levels_eV": [0.0, 0.24], "net_spin_μB": 0, "structure": "One Si lies on a 4-fold site of Ga, with 4 As at 2.36 to 2.39 Å and 1 H at 2.92 Å. One H lies between the sites, with 1 As at 1.53 Å. Those two atoms are 2.92 Å apart. Of the host's other atoms, these have drawn apart: As–Ga from 2.45 to 3.43 Å.", "energy_eV": {"HSE06": 3132.531}, "of_which_Kumagai_Oba_correction_eV": 0.342, "nearest_atoms": ["Si -0.26 1.02 1.02", "H 0.26 -1.02 -1.02", "As 1.33 -0.25 -0.24", "Ga -0.57 -2.26 -2.26", "As 1.15 2.35 2.36", "As -1.62 -0.46 2.31", "As -1.62 2.30 -0.46", "As -1.71 -0.49 -3.40", "As -1.71 -3.41 -0.48", "Ga 2.65 1.03 -1.97", "Ga 2.65 -1.98 1.03"], "next_state_found": {"method": "HSE06", "higher_by_eV": {"HSE06": 0.51}, "net_spin_μB": 0, "structure": "One Si lies 0.45 Å from a 4-fold site of Ga, with 1 H at 1.69 Å and 3 As at 2.34 Å. One H lies between the sites, with 1 As at 1.61 Å and 1 Si at 1.69 Å. Those two atoms are 1.69 Å apart."}}, {"method": "HSE06, with r²SCAN's change to the finer mesh in its energy", "charge": 1, "stable_for_fermi_levels_eV": null, "net_spin_μB": 1, "structure": "One H lies between the sites, with 1 Si at 1.55 Å and 1 As at 1.85 Å. One Si lies 0.39 Å from a 4-fold site of Ga, with 1 H at 1.55 Å and 3 As at 2.36 Å. Those two atoms are 1.55 Å apart. Its largest moments, in μB, are 0.46 on As, 0.14 on H and 0.13 on Si.", "energy_eV": {"HSE06": 3133.206}, "of_which_Kumagai_Oba_correction_eV": 0.084}, {"method": "HSE06, with r²SCAN's change to the finer mesh in its energy", "charge": 0, "stable_for_fermi_levels_eV": [0.24, 1.35], "net_spin_μB": 0, "structure": "One Si lies 0.62 Å from a 4-fold site of Ga, with 1 H at 1.53 Å and 4 As at 2.38 to 2.79 Å. One H lies between the sites, with 1 Si at 1.53 Å, 3 Ga at 2.58 Å and 6 As at 2.73 to 3.01 Å. Those two atoms are 1.53 Å apart.", "energy_eV": {"HSE06": 3133.014}, "of_which_Kumagai_Oba_correction_eV": 0, "nearest_atoms": ["Si -0.44 0.44 -0.44", "H 0.44 -0.44 0.44", "As 0.63 2.28 0.63", "As 0.63 -0.63 -2.28", "As -2.28 -0.63 0.63", "Ga 2.04 -2.04 -0.82", "Ga -0.82 -2.04 2.04", "Ga 2.04 0.82 2.04", "As -2.05 2.05 -2.05", "As 0.61 -0.61 3.44", "As 0.61 -3.44 0.61", "As 3.44 -0.61 0.61"]}], "search": {"charges_tried": [-2, -1, 0, 1, 2, 3, 4], "r2SCAN_relaxations_in_the_small_cell": 338, "r2SCAN_relaxations_in_the_main_cell": 26, "HSE06_relaxations": 7}, "host_crystal": {"lattice": "relaxed in r²SCAN", "primitive_cell_Å": ["2.8335 -2.8335 0.0000", "-2.8335 0.0000 -2.8333", "2.8335 2.8335 0.0000"], "atoms_Å": ["Ga 0.0000 0.0000 0.0000", "As 1.4167 -1.4167 -1.4167"], "static_permittivity_in_r2SCAN_xx_yy_zz": [13.6, 13.6, 13.6], "supercells": {"small": {"atoms": 64, "nearest_image_Å": 11.3}, "main": {"atoms": 216, "nearest_image_Å": 17.0, "matrix": [[3, 6, 3], [3, 0, 3], [3, 0, -3]], "k_point": [0.23, -0.23, -0.25]}, "large": {"atoms": 440, "nearest_image_Å": 23.7}}}, "run_times": ["search of many r²SCAN relaxations, four at a time, in the small cell, 11 runs (64 to 65 atoms): 924 to 3,228 s each on 16 vCPUs (AMD EPYC, Intel Xeon).", "r²SCAN relaxation, in the main cell: 72 s on 32 vCPUs (AMD EPYC).", "r²SCAN relaxation, in the main cell, 26 runs: 7 to 24 s each on one H100.", "HSE06 band edges, in the primitive cell (2 atoms): 15 s on 32 vCPUs (AMD EPYC).", "r²SCAN band edges, in the primitive cell, 2 runs (2 atoms): 6 to 25 s each on 32 vCPUs (AMD EPYC).", "HSE06 relaxation, in the main cell, 8 runs: 16 to 51 s each on one H100.", "r²SCAN single point, in the main cell on 2×2×2 k-points: 273 s on 32 vCPUs (AMD EPYC).", "r²SCAN single point, in the main cell on 2×2×2 k-points, 9 runs: 11 to 20 s each on one H100.", "r²SCAN single point, in the main cell, 3 runs: 5 to 8 s each on one H100.", "r²SCAN relaxation, in the large cell, 3 runs: 14 to 23 s each on one H100."]}